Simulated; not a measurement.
{"formula": "InGeSe", "space_group": "R-3m", "property": "Seebeck coefficient against doping and temperature", "of": {"carriers": "electrons"}, "method": {"name": "Boltzmann equation at a constant relaxation time, on HSE06's bands with spin–orbit coupling, as our own script fitted them to its levels and r²SCAN's", "program": "The DFT code and BoltzTraP2 26.3.1", "known_error": "In our tests on 16 doped crystals with gaps under 1 eV in r²SCAN, it missed 66 measured coefficients by 20 μV/K in the median, and nine in ten by under 70. Our checks add no k-points between the lines that a note describes, so a value can occasionally be off by several times what they show, above all where many bands cross near an edge, as in a supercell."}, "notes": ["Each mass is that of one parabolic band with as many electrons and the same conductivity or Seebeck coefficient. Those are of the electrons alone, and count the undoped crystal's own among them.", "The values without an axis are for grains of all orientations side by side.", "While one sign of carrier conducts, the coefficient depends on how the relaxation time changes with energy, and not on its length. The second set of values has scattering in proportion to the density of states, which in doped crystals missed measurements by more, nearly always falling short, and sometimes had the wrong sign.", "Doping only moves the Fermi level in the static crystal's bands, which is crude at 10²¹ per cm³. Phonon drag and polarons are left out, and whether the crystal can be so doped or so heated isn't calculated."], "caution": "Some of these results are doubtful; see the notes after them.", "structure": {"cell": {"a": 4.016, "c": 35.146}, "sites": [["In", "6c", 0, 0, 0.2529], ["Ge", "6c", 0, 0, 0.1784], ["Se", "6c", 0, 0, 0.3779]], "relaxed_in": "r²SCAN+rVV10", "starting_structure": "a calculated one from the Alexandria database"}, "values": {"net_doping_per_cm3": [1e+18, 1e+19, 1e+20, 1e+21], "seebeck_coefficient_microvolt_per_K": {"300 K": [-173, -55, null, null], "600 K": [-262, -106, null, null], "900 K": [-316, -154, null, null]}, "seebeck_coefficient_with_scattering_by_density_of_states_microvolt_per_K": {"300 K": [-124, -21, null, null], "600 K": [-200, -50, null, null], "900 K": [-250, -82, null, null]}, "seebeck_coefficient_by_axis_microvolt_per_K": {"a": {"300 K": [-174, -56, null, null], "600 K": [-263, -108, null, null], "900 K": [-324, -159, null, null]}, "c": {"300 K": [-171, -52, null, null], "600 K": [-258, -101, null, null], "900 K": [-301, -144, null, null]}}, "conductivity_over_relaxation_time_1e18_per_ohm_m_s": {"300 K": [0.34, 2.7, null, null], "600 K": [0.3, 2.5, null, null], "900 K": [0.27, 2.3, null, null]}, "conductivity_over_relaxation_time_by_axis_1e18_per_ohm_m_s": {"a": {"300 K": [0.33, 2.6, null, null], "600 K": [0.29, 2.5, null, null], "900 K": [0.27, 2.3, null, null]}, "c": {"300 K": [0.35, 2.7, null, null], "600 K": [0.31, 2.5, null, null], "900 K": [0.27, 2.3, null, null]}}, "undoped_seebeck_coefficient_microvolt_per_K": {"600 K": -290, "900 K": -201}, "undoped_seebeck_coefficient_with_scattering_by_density_of_states_microvolt_per_K": {"600 K": -595, "900 K": -401}, "undoped_seebeck_coefficient_by_axis_microvolt_per_K": {"a": {"600 K": -571, "900 K": -396}, "c": {"600 K": 28, "900 K": 33}}, "undoped_conductivity_over_relaxation_time_1e18_per_ohm_m_s": {"600 K": 0.0025, "900 K": 0.045}, "undoped_conductivity_over_relaxation_time_by_axis_1e18_per_ohm_m_s": {"a": {"600 K": 0.002, "900 K": 0.037}, "c": {"600 K": 0.0036, "900 K": 0.061}}, "undoped_carriers_of_each_sign_per_cm3": {"600 K": 6200000000000000.0, "900 K": 1.3e+17}, "fermi_level_above_the_conduction_band_bottom_eV": {"300 K": [0.03, 0.19, null, null], "600 K": [-0.02, 0.17, null, null], "900 K": [-0.09, 0.14, null, null]}, "conductivity_mass_in_electron_masses": {"300 K": [0.084, 0.11, null, null], "600 K": [0.094, 0.11, null, null], "900 K": [0.11, 0.12, null, null]}, "seebeck_mass_in_electron_masses": {"300 K": [0.075, 0.086, null, null], "600 K": [0.08, 0.089, null, null], "900 K": [0.088, 0.098, null, null]}, "highest_power_factor_over_relaxation_time_1e10_W_per_m_K2_s": {"300 K": 1.0, "600 K": 3.3, "900 K": 11}, "doping_at_that_power_factor_per_cm3": {"300 K": 2e+18, "600 K": 7e+19, "900 K": 9e+19}, "seebeck_coefficient_at_that_power_factor_microvolt_per_K": {"300 K": -139, "600 K": -54, "900 K": -94}, "with_a_coefficient_of_at_least_100_microvolt_per_K": {"highest_power_factor_over_relaxation_time_1e10_W_per_m_K2_s": {"600 K": 2.9, "900 K": 6.4}, "doping_at_that_power_factor_per_cm3": {"600 K": 6e+18, "900 K": 3e+19}, "seebeck_coefficient_at_that_power_factor_microvolt_per_K": {"600 K": -135, "900 K": -101}}, "gap_of_these_bands_eV": 0.71}, "ground_state": {"method": "r²SCAN+rVV10", "program": "dft", "energy_above_hull_meV_per_atom": 6, "magnetic_order": "none"}, "notes_on_the_results": {"notes": ["The bands are r²SCAN's, corrected by a fit to HSE06's own levels at 50 k-points. Near the edges the fit misses a point that is left out of it by about 2 meV, on average.", "The bands have a gap of 0.71 eV, against a gap of 0.41 eV in r²SCAN with spin–orbit coupling. HSE06 was made self-consistent on a thin k-mesh, which can widen a narrow gap by about 0.05 eV.", "Within 0.3 eV of their bottom, the conduction bands have minima at the zone-boundary point k = (0, 0, 1.5) (one valley). Here k is in the reciprocal axes of the conventional cell. Valleys with a barrier of under 15 meV between them count as one. Where two bands cross, the interpolation can make the crossing look like a valley.", "The sums count the calculated bands' states within 1.2 eV of the band edges, with BoltzTraP2's limit on the Fermi function's argument (fd._FD_XMAX) set to 60. For the second set, our script finds the mean squared velocity at each energy in bins of 0.005 meV, on up to eight randomly shifted k-meshes.", "BoltzTraP2 interpolated the bands from 674 k-points that symmetry leaves distinct, and misses further points near the edges by about 1 meV. The crystal's lattice planes lie up to 11.7 Å apart, so each k-point near a band edge was put on a line of 16 across the zone, at right angles to those planes. As a check, the sums were repeated with lines of half as many, and with a Fourier series that is smoother from one line to the next, each time with other random shifts. That changes the given tables of Seebeck coefficients and conductivities by 3% or less, with a coefficient's size taken as at least 86 μV/K and at most 500.", "The undoped values hang on the gap, and the coefficient above all on the assumption that electrons and holes have the same relaxation time. At 600 K they hold only for a perfect crystal, since a real one's defects can outnumber so few carriers. At 300 K so few carriers cross the gap that they aren't given.", "A null Seebeck coefficient at one doping is where the Fermi level would lie over 0.5 eV beyond the gap, which wasn't calculated.", "The highest power factor is sought among the dopings of 10¹⁷ to 10²¹ per cm³ that give the coefficient the carriers' own sign, and leave the Fermi level within 0.5 eV of the gap. At 600 and 900 K it is still rising at one of those limits. At 600 and 900 K its coefficient is under 100 μV/K in size, so the carriers' own conduction of heat would leave a poor thermoelectric.", "The remaining notes are on the crystal's structure and ground state.", "In r²SCAN+rVV10, a gap as narrow as this crystal's is often half the real one, or less."]}, "run_times": {"this_property": ["r²SCAN single point, 2 runs (6 atoms): 4 s (100 k-points) and 13 s (338 k-points) on 4 vCPUs.", "r²SCAN single point with band energies, 2 runs (6 atoms, 169 k-points): 7 s (bands at 3 k-points) and 8 s (bands at 88 k-points) on 4 vCPUs (Intel Xeon).", "r²SCAN+SOC single point with band energies, 8 runs (6 atoms, 98 k-points): from 8 s (bands at 26 k-points) to 36 s (bands at 130 k-points) on 16 vCPUs, summing to 3.0 min.", "r²SCAN+SOC single point with band energies, 4 runs (6 atoms, 98 k-points): from 11 s (bands at 5 k-points) to 23 s (bands at 20 k-points) on 4 vCPUs (AMD EPYC), summing to 66 s.", "Gaussian-process model of a hybrid's correction to the bands, 3 runs: 1 to 2 s each on 4 vCPUs (Intel Xeon), summing to 4 s.", "HSE06+SOC single point with band energies, 2 runs (6 atoms, 25 k-points, light settings): 57 s (bands at 20 k-points) and 1.7 min (bands at 25 k-points) on 16 vCPUs (AMD EPYC).", "BoltzTraP2, band interpolation and Boltzmann transport, 3 runs (6 atoms, 5 bands): from 19 s to 39 s (both of those: 674 irreducible k-points) on 4 vCPUs (AMD EPYC), summing to 85 s.", "BoltzTraP2, band interpolation and search for valleys (6 atoms, 5 bands, 159 irreducible k-points): 13 s on 4 vCPUs (AMD EPYC).", "Together these used 1.7 vCPU-hours."]}}